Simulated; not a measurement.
{"material": "amorphous Sb₂₂Se₇₈", "family": "infrared chalcogenide glasses", "design": {"base": "Se", "second": "Sb", "second_percent": 22, "third": null, "third_percent": 0, "fourth": null, "fourth_percent": 0}, "nominal_atomic_percent": {"Sb": 22.0, "Se": 78.0}, "method": "One cell of this glass. A learned potential (a NEP) made a melt of about 100 atoms at 1400 K. The DFT code then cooled it on r²SCAN+rVV10's own forces, from 1200 to 300 K at 14 K/ps under 0.3 GPa, at Γ, with large-core PAW datasets, a cutoff of 300 eV, a smearing of 0.15 eV, steps of 10 fs and a loose convergence of the electrons. It then relaxed the atoms and the volume at 0 K, with its usual datasets. One cell's values scatter about the glass's. The load was chosen to bring six trial glasses near their measured densities when a learned potential cooled them. So fast a quench leaves more disorder than a real glass has, and the composition may really crystallise or unmix. The DFT code calculated the cells in r²SCAN+rVV10 at Γ, without spin. A cell counts as relaxed if no force is over 0.15 eV/Å. A learned potential proposes how the ions follow a strain or a field, and directions in which it slides are pinned. That can leave one cell's modulus a fifth too high. The moduli are Voigt's averages, an upper bound. Neighbours are counted within 0.4 Å of the sum of their covalent radii but not across four-membered rings, and their means are over the atoms. The mean bond length averages each kind of bond's median. The formation energy is from the elements' crystals, in the same build and at the same cutoff but on their own k-meshes, with no correction. The electrons' responses are plain r²SCAN's. ε∞ and the Born charges are by perturbation theory, on a shifted 2×2×2 mesh. The spectrum is the DFT code's, of independent electrons on a 2×2×2 mesh, with the empty bands raised by HSE06's shift. Tauc's line is fitted where α is 100,000 to 400,000 per cm. The index is at 1550 nm, from that spectrum alone. The index leaves out the defects' absorption, below the Tauc gap or under 0.25 eV in r²SCAN. From that cut up to the foot of the range of Tauc's fit, or to 0.2 eV above the cut if that is higher, ε₂ is capped by a curve of Tauc's form, (1 − cut/E)², which is scaled to meet the spectrum there, so that ε₂ falls to zero with no step. That shape is a choice. The cut, and the share of ε₂ that the cap keeps, are the whole glass's. A nearly gapless cell's index can be a fifth from the others'. In plain r²SCAN this cell's gap is 1.25 eV at Γ, but 0.79 eV on the spectrum's mesh, so a gap at Γ overstates its band gap.", "check_against_measurements": "None of these values has been checked against measurements.", "atoms_in_the_cell": {"Sb": 22, "Se": 78}, "density_g_per_cm3": 4.666, "mean_coordination": 2.26, "mean_bond_length_angstrom": 2.514, "formation_energy_ev_per_atom": -0.054, "refractive_index": 2.849, "tauc_gap_ev": 1.492, "electronic_dielectric_constant": 8.894, "hse06_gap_between_levels_at_gamma_ev": 1.721, "failures": ["It gave no elastic constants. The learned potential, which proposes the ions' moves, kept sliding into other minima.", "It gave no ions' response. The learned potential, which proposes the ions' moves, kept sliding into other minima."], "structure_relaxed_by_dft": {"cubic_cell_side_angstrom": 14.652, "positions_angstrom": {"Sb": [[10.73, 10.747, 1.356], [3.32, 2.321, 1.6], [0.824, 0.175, 4.218], [5.26, 3.871, 8.321], [6.493, 0.934, 6.105], [0.883, 0.064, 8.135], [7.389, 7.1, 9.453], [9.775, 13.845, 2.998], [1.843, 9.108, 9.271], [6.003, 11.788, 4.689], [13.6, 3.605, 6.368], [3.467, 11.495, 0.99], [4.546, 5.967, 5.147], [10.822, 7.472, 6.452], [0.096, 3.135, 14.196], [10.815, 9.191, 12.661], [9.404, 10.81, 6.045], [10.631, 7.096, 2.054], [13.609, 10.856, 7.478], [7.763, 4.807, 1.848], [5.438, 11.41, 11.542], [9.883, 5.392, 11.887]], "Se": [[1.142, 1.126, 0.802], [4.335, 4.052, 12.812], [6.0, 14.601, 13.208], [9.962, 3.905, 8.138], [14.137, 13.698, 6.186], [3.908, 14.549, 14.181], [3.69, 9.768, 3.048], [14.128, 4.705, 9.623], [11.854, 6.764, 12.807], [4.949, 7.812, 10.184], [4.187, 3.443, 4.751], [12.709, 1.519, 13.792], [10.528, 13.241, 0.606], [12.172, 2.65, 11.804], [2.585, 5.961, 6.854], [13.306, 11.579, 3.455], [0.216, 8.075, 3.886], [12.648, 12.597, 9.168], [9.052, 1.499, 5.565], [10.928, 9.244, 4.546], [10.294, 14.368, 6.513], [8.934, 1.679, 0.044], [7.882, 11.168, 10.642], [6.799, 2.113, 13.876], [8.781, 1.511, 2.406], [6.622, 5.313, 6.598], [6.564, 4.817, 10.377], [3.004, 4.44, 0.083], [5.351, 9.399, 13.149], [11.927, 2.649, 8.193], [10.2, 9.465, 8.113], [7.065, 9.702, 5.851], [1.243, 6.419, 12.365], [5.871, 11.069, 0.121], [10.099, 4.894, 0.75], [10.475, 5.874, 9.34], [1.492, 5.85, 10.098], [0.149, 13.026, 12.223], [12.965, 11.861, 11.382], [8.268, 7.44, 11.918], [8.897, 14.586, 11.738], [8.979, 12.315, 12.404], [3.344, 14.258, 7.379], [12.611, 10.128, 14.368], [9.018, 9.387, 14.537], [0.515, 10.326, 4.292], [13.402, 7.316, 7.076], [6.833, 1.822, 8.48], [12.144, 6.002, 4.023], [0.037, 8.43, 12.454], [5.711, 8.606, 2.802], [14.039, 6.527, 0.74], [1.15, 2.379, 6.972], [8.425, 6.796, 3.401], [13.579, 8.646, 9.036], [2.153, 3.676, 3.528], [1.969, 11.545, 11.904], [2.967, 3.035, 11.202], [3.096, 13.684, 4.737], [10.974, 3.999, 4.526], [7.789, 12.145, 2.79], [4.677, 10.02, 9.35], [1.475, 11.29, 7.951], [14.285, 2.583, 10.674], [3.938, 13.828, 2.071], [1.215, 7.558, 1.781], [2.758, 0.629, 11.412], [6.793, 13.12, 6.791], [6.546, 6.267, 0.043], [12.62, 2.314, 4.287], [4.833, 6.729, 1.566], [1.541, 9.915, 13.532], [14.467, 13.26, 2.317], [4.135, 14.277, 9.898], [13.916, 4.349, 1.684], [2.363, 8.33, 6.871], [10.536, 0.365, 10.162], [9.247, 13.834, 8.485]]}}, "youngs_modulus_gpa": null, "run_times": ["melt and quench on a learned NEP in LAMMPS, and an anneal on PET-MAD-S 1.6, of which only 4 hot melts are used here, 6 runs (100 atoms): 1,025 to 1,076 s each on 4 vCPUs (AMD EPYC).", "r²SCAN+rVV10 dynamics in the DFT code, for one of a quench's four stages, 16 runs (100 atoms): 2,268 to 7,072 s each on 16 vCPUs (AMD EPYC, Intel Xeon).", "r²SCAN+rVV10 relaxation, 4 runs (100 atoms): 102 to 358 s each on 8 vCPUs (AMD EPYC, Intel Xeon).", "r²SCAN+rVV10 elastic constants in the DFT code, with the ions' moves proposed by the learned potential PET-MAD-S 1.6, 3 runs (100 atoms): 266 to 663 s each on 16 vCPUs (Intel Xeon).", "r²SCAN optical spectrum and HSE06 levels in the DFT code, 4 runs (100 atoms): 212 to 410 s each on 16 vCPUs (Intel Xeon).", "elastic constants in the DFT code, with no result: 149 s on 16 vCPUs (Intel Xeon).", "r²SCAN response to a field in the DFT code, 4 runs (100 atoms): 511 to 3,299 s each on 16 vCPUs (AMD EPYC, Intel Xeon).", "r²SCAN+rVV10 force constants in the DFT code, along moves proposed by the learned potential PET-MAD-S 1.6, 3 runs (100 atoms): 140 to 275 s each on 16 vCPUs (AMD EPYC, Intel Xeon).", "r²SCAN+rVV10 force constants in the DFT code, with no result: 135 s on 16 vCPUs (Intel Xeon)."]}